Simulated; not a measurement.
{"formula": "KInZrCl6", "space_group": "P-31c", "property": "spin–orbit splittings at the band edges", "method": {"name": "r²SCAN with spin–orbit coupling", "program": "dft", "known_error": "In our tests on 11 semiconductors with no atom heavier than tellurium, r²SCAN's split-off energies were typically 5% under the measured ones (in Carrier and Wei, arXiv:cond-mat/0403409), while its gaps are usually too narrow, and its spin splittings have had only one test against measurement (Sakano et al., arXiv:1205.3005)."}, "notes": ["The bands, and so the gap, were made self-consistent with spin–orbit coupling, with no atom moved.", "The crystal has an inversion, which with time reversal keeps every level twofold, so no band's spins are split.", "The remaining notes are on the crystal's structure and ground state.", "The gap of a halide in r²SCAN+rVV10 is typically 25 to 35% too narrow, by our tests."], "structure": {"cell": {"a": 7.502, "c": 11.479}, "sites": [["K", "2c", "1/3", "2/3", 0.25], ["In", "2b", 0, 0, 0], ["Zr", "2d", "2/3", "1/3", 0.25], ["Cl", "12i", 0.0619, 0.3973, 0.626]], "relaxed_in": "r²SCAN+rVV10", "starting_structure": "a calculated one from the Alexandria database"}, "values": {"r²SCAN_gap_without_the_coupling_eV": 2.44, "r²SCAN_gap_with_the_coupling_eV": 2.43, "valence_top_at": "Γ", "conduction_bottom_at": "M", "valence_spin_splitting_meV": 0, "valence_spin_splitting_coefficient_α_eV_Å": 0, "conduction_spin_splitting_meV": 0, "conduction_spin_splitting_coefficient_α_eV_Å": 0}, "ground_state": {"method": "r²SCAN+rVV10", "program": "dft", "energy_above_hull_meV_per_atom": 53, "magnetic_order": "none"}, "notes_on_the_results": {"notes": ["Without the coupling, neither edge is a threefold level that lies clear of the other bands, so no split-off energy is given."]}, "run_times": {"this_property": ["r²SCAN single point, 2 runs (18 atoms): 9 s (18 k-points) and 23 s (81 k-points) on 4 vCPUs (Intel Xeon).", "r²SCAN single point with band energies (18 atoms, 18 k-points, bands at 25 k-points): 9 s on 16 vCPUs (Intel Xeon).", "r²SCAN single point with band energies (18 atoms, 18 k-points, bands at 9 k-points): 15 s on 4 vCPUs (Intel Xeon).", "r²SCAN+SOC single point with band energies (18 atoms, 18 k-points, with a search for the band edges over many further k-points): 15 s on 16 vCPUs (Intel Xeon).", "Together these used 9.5 vCPU-minutes."]}}